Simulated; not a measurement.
{"formula": "Pt2Al3", "space_group": "P-3m1", "property": "relaxed structure and ground state", "method": {"name": "PBE", "program": "dft", "in_general": "The crystal is relaxed with density functional theory in a plane-wave PAW code, using PBE, a GGA functional, with spin. DFT starts from a learned potential's guess (PET-MAD or PET-OMat) where that lies near the starting structure, and from the starting structure too where the guess goes far. A few collinear magnetic orders are tried wherever a moment survives, and the relaxation keeps the starting symmetry unless such an order lowers it. All this is at 0 K, for perfectly ordered crystals, without zero-point energy, spin–orbit coupling, a Hubbard U or long-range dispersion forces."}, "values": {"volume_Å3_per_atom": 16.3, "density_g_per_cm3": 9.6, "formation_energy_eV_per_atom": -0.987, "band_gap_eV": 0.0, "magnetic_order": "none"}, "structure": {"cell": {"a": 4.241, "c": 5.233}, "sites": [["Pt", "2d", "1/3", "2/3", 0.1669], ["Al", "1a", 0, 0, 0], ["Al", "2d", "1/3", "2/3", 0.6468]], "relaxed_in": "PBE", "starting_structure": "a calculated one from the Materials Project", "before_relaxation": {"space_group": "P-3m1", "cell": {"a": 4.207, "c": 5.189}, "sites": [["Pt", "2d", "1/3", "2/3", 0.1661], ["Al", "1a", 0, 0, 0], ["Al", "2d", "1/3", "2/3", 0.6468]]}}, "notes_on_the_results": {"notes": ["Relaxed Pt₂Al₃: space group P-3m1, 5 atoms in the primitive cell, 16.30 Å³ per atom, 9.60 g/cm³", "Neighbours: Pt has 8 Al at 2.51 to 2.72 Å and 3 Pt at 3.01 Å. Al1 has 6 Pt at 2.60 Å and 6 Al at 3.07 Å. Al2 has 5 Pt (1 at 2.51, 3 at 2.64 and 1 at 2.72 Å) and 6 Al (3 at 2.89 and 3 at 3.07 Å).", "Formation energy: −0.987 eV per atom, from fcc Pt (space group Fm-3m) and fcc Al (space group Fm-3m).", "Magnetism: no moments. No lower state came from starting with parallel spins.", "Band gap (PBE): none, so it is a metal. The density of states at the Fermi level, averaged over about 0.1 eV, is 0.18 per eV per atom."]}, "run_times": {"this_calculation": ["PBE single point, 5 runs (5 atoms): from 2 s (144 k-points, spin-polarised) to 5 s (1,152 k-points) on 4 vCPUs (AMD EPYC), summing to 18 s.", "PBE relaxation, 2 runs (5 atoms): 6 s (525 k-points, 6 steps) and 7 s (1,152 k-points, 4 steps) on 4 vCPUs (AMD EPYC).", "PBE single point with band energies (5 atoms, 486 k-points, bands at 330 k-points): 7 s on 4 vCPUs (AMD EPYC).", "Together these used 2.5 vCPU-minutes."]}}